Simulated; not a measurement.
{"formula": "BaPtSn2", "space_group": "Cmcm", "property": "Bader charges", "method": {"name": "r²SCAN, with Bader's analysis of the density", "program": "our DFT code", "known_error": "In our tests on over 100 crystals, our DFT code's and VASP's mean charges of an element differed by 0.01 e in the median, and by about 0.3 e at most, in perchlorates, where our DFT code's match a calculation with all the electrons."}, "notes": ["A Bader charge is not an oxidation state: in a salt it's usually smaller, and in an alloy it also counts how the atoms share the space.", "Our own script averages the atoms' charges, and gives any maximum of the density on a bond between two like atoms of a non-metal or metalloid to those atoms.", "Electrons between the atoms, as in an electride, count as an atom's unless the density has a maximum there.", "The values leave out spin–orbit coupling."], "values": {"mean_charges_e": {"Ba": 1.25, "Pt": -1.37, "Sn": 0.06}, "mean_basin_volumes_Å3": {"Ba": 28.4, "Pt": 26.8, "Sn": 27.5}}, "structure": {"cell": {"a": 4.422, "b": 12.927, "c": 7.716}, "sites": [["Ba", "4c", 0, 0.055, 0.25], ["Pt", "4c", 0, 0.7837, 0.25], ["Sn", "8f", 0, 0.3354, 0.0511]], "relaxed_in": "r²SCAN", "starting_structure": "a calculated one from the Alexandria database"}, "ground_state": {"method": "r²SCAN", "program": "our DFT code", "energy_above_hull_meV_per_atom": 0, "magnetic_order": "none"}, "run_times": {"this_property": ["Our DFT code, r²SCAN single point with Bader charges (8 atoms, 384 k-points): 37 s on 4 vCPUs (AMD EPYC)."]}}